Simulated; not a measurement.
{"title": "A matched pair for the selective deposition of Mo: MoCl₅, with IMe as the inhibitor, on TiN(100) and on Al₂O₃", "precursor": "MoCl₅ [molybdenum pentachloride]", "inhibitor": "IMe [1,3-dimethylimidazol-2-ylidene]", "co-reactant": "H₂ [hydrogen]", "series": ["Selective deposition: MoCl₅ [molybdenum pentachloride], after each inhibitor, on two surfaces. The first is bare TiN(100), and the second is amorphous Al₂O₃ with 7.2 OH per nm²"], "method": "Plane-wave PAW DFT, on periodic slabs. Learned potentials quenched any glass and proposed the poses and paths, and r²SCAN+rVV10 refined the lowest, so it gives the structures, bond lengths and charges. The other functionals' energies are single points on those structures, with hybrids only where the slab has a gap. A lower pose or path may exist, and only a few sorts of first reaction were searched. On a layer those were up to three sorts at what is left of the surface, and one attack on the inhibitor.", "known_errors": "Such calculations failed our test of whether they predict a measured selectivity. A kinetic rule, which we fixed beforehand, turned their energies into a call of growth on one surface, on the other, or with no selectivity. It was right for 22 of 50 published cases (44%), where always saying “no selectivity” is right for 25. Of the 25 selective cases it got 6 and had 3 backwards, and it called 9 of the other 25 selective. Where all the functionals agreed it was right for 19 of 38. On 24 further cases it got 11, as does that same guess. This tests the slabs, the energies and that rule together, and says nothing of any one energy's accuracy. The simpler comparisons of rates that are given here weren't tested themselves, and neither they nor the methods' agreement should be read as a forecast of whether or where a film grows. Each surface is one small, ideal patch, which is taken to stay as it is. A rate is that of the most reactive site that was found, however scarce, so a face with few such sites can seem as reactive as one with many. Steps, grain boundaries, dirt, later reactions, the precursor's decomposition in the gas and the growth of nuclei are left out, so a ratio of first steps' rates isn't a film's selectivity. This method's transition states missed our check against measurements: r²SCAN+rVV10 put 18 of 19, mostly of small molecules on silicon and metals, lower against the gas than experiments do, and was off by 0.38 eV on average (76% of their mean size, or 3.7 decades in a rate at 250 °C), and rev-vdW-DF2 by 0.30 eV (59%). A second check judged r²SCAN+rVV10's mean errors by pass marks that we fixed beforehand. Its measurements are mostly of small molecules, and its desorptions mostly of weakly bound ones, near 200 K. The 55 free-energy barriers to desorption from metals were 22% off, mostly too high, which passes, but is no better than guessing one value for all (rev-vdW-DF2 was 30% off, mostly too low, and misses). Without Au and Ag r²SCAN+rVV10's error is 32%, which would miss. The 31 on bare oxides and graphite were 18% off, which passes (rev-vdW-DF2 was 29% off, and misses). The 20 prefactors of desorption were 1.5 decades off, mostly too high, which only just passes, but is no better than guessing one value for all. The 16 free-energy barriers to a first reaction on metals were 26% off, mostly too low, which misses (rev-vdW-DF2 was 26% off, mostly too low, and misses). The 14 free-energy barriers to a layer's decomposition on metals were 51% off, mostly too high, which misses, and is no better than guessing one value for all (rev-vdW-DF2 was 50% off, and misses). The worst was four times too high, in a perfect layer that left its fragments no free site, and 3 more layers gave no value. The 10 chances that a precursor reacts at a collision were 4.2 decades off, too high in 8, which misses, and is no better than guessing one value for all (rev-vdW-DF2 was 4.0 decades off, too high in 8, and misses). About half of those references are our estimates from the dose that saturates a face, whereas the calculation is for its best site. The 12 chances that H₂ or CH₄ reacts at a collision with a metal were 1.6 decades off, too high in 12, which passes (rev-vdW-DF2 was 1.0 decades off, too high in 10, and passes). The 43 full layers' densities were 27% off, which misses. On metals the outcome was right for 42 of 43 molecules that react on heating, and 18 of 27 that leave whole, which misses. Another 5 of its slowest cases hadn't ended. No rate was checked for a precursor of Mo, Ru or Hf, on a native oxide, or for any precursor on a layer. The Al₂O₃ slab isn't in its lowest form. The values here count from the slab as it was prepared, unless they say otherwise.", "definitions": "Energies are electronic ones, in eV, with no zero-point term. A binding energy, a top and a reaction energy count from the surface and the molecule apart, and are negative where they lie lower. A reaction's top is its highest saddle, or what stands in for one, and its products may lie higher still. Its barrier is that top above the whole molecule's bound state, as it's given. No barrier was searched between that state and the gas or a path's start, so the desorption barrier is taken as the binding's size. A reaction's values are those of the site where its path was followed, and its product may lie lower at another. A table of the fastest reaction's rates takes each method's own fastest at each temperature. But on a layer each reaction's way in from the gas was followed too, and gives the top where it's the harder step. A layer's loss counts from the intact layer, with any co-reactant apart. It's that of one of the better-held molecules, so a weaker one may go sooner, and the last ones later. A method that has no value for it is given r²SCAN+rVV10's in the fates. Those and the uptakes are a freshly dosed layer's, before any co-reactant. A star marks what is bound to the surface, and ·H a molecule or ligand that has taken up a hydrogen.", "rates": {"about": "Rates are by transition-state theory, from each named method's energies on r²SCAN+rVV10's structures, with a value for each temperature. The spread is the range of the methods' logarithms. rev-vdW-DF2 and optB88-vdW are close kin, so their agreement shows little. Gases are ideal, with their translation, rigid rotation, symmetry number and spin. Calculated vibrations are r²SCAN+rVV10's harmonic ones, of the whole molecule and of the surface's light atoms that it engages. A small imaginary one counts as real, and any under 50 cm⁻¹ is raised to that. Estimated vibrations come from a rule of ours, which turns a gas's rigid motions into soft vibrations and is fitted to calculated ones, so their prefactors are only typical ones. On 919 calculated states, most of them outside that fit, it misses the free energy's thermal part by 12% on average (about 13-fold in a rate at 280 °C), and by far more with bulky ligands, so it's shifted to match a like calculated state where there is one. Every site is taken to cover 0.2 nm², to match the calculated one, to ignore its neighbours and to trap each molecule that strikes it while it's empty. Desorption follows from that by detailed balance. “At once” marks a constant over kT/h, about 10¹³ s⁻¹, where this theory fails and no spread is given. A reaction's rate is how fast an unreacted site is converted for good, if that were its only reaction. A product can fall back until its by-product leaves, or until a further step uses it up, which is assumed to take a second. Only the time that a site spends unreacted is counted, so a rate can exceed that step's. A layer's group that leaves as a molecule counts as lost only once it's in the gas. An H atom that splits off an arriving molecule on a metal is assumed not to return. The rate includes the wait for a molecule, so it can't exceed the collisions, and methods that all reach that limit may still differ on the barrier. Tunnelling, other conformers and a weakly bound molecule's free gliding are left out, so the spread isn't the whole error. These are single steps on an ideal face, and not rates of growth.", "celsius": [250, 400, 550], "pressures_Pa": {"precursor": 10, "inhibitor": 100, "co-reactant": 100}}, "surfaces": {"TiN(100)": {"is": "bare TiN(100)", "work_function_eV": {"r²SCAN+rVV10": 2.79}}, "Al₂O₃": {"is": "amorphous Al₂O₃ with 7.2 OH per nm²", "note": "This is one patch of 1.1 nm² of one glass, whose sites differ from each other and from other patches'.", "its_form_here": "These are the values of another form of the surface, 0.15 eV below the prepared one in r²SCAN+rVV10, to which it relaxed once a molecule was taken off.", "slab's_band_edges_from_the_vacuum_eV": {"r²SCAN+rVV10": {"highest_filled": -6.02, "lowest_empty": -1.62}, "HSE06-D3(BJ)": {"highest_filled": -6.81, "lowest_empty": -1.44}}}}, "precursor_on_the_clean_surfaces": {"TiN(100)": {"cell": "1.16 nm², 104 atoms before the gas, 3×3 k-points and 510 eV", "whole_molecule": {"held_by": "4 bonds between its Cl and the face's Ti and 1 bond between its Mo and the face's N", "shortest_distances_Å": {"its Cl to the face's Ti": 2.42, "its Mo to the face's N": 2.23}, "its_most_stretched_bond": "Mo–Cl, by 10%", "bader_charge_of_the_bound_molecule_e": -1.43, "binding_energy_eV": {"r²SCAN+rVV10": -6.57, "rev-vdW-DF2": -5.69, "optB88-vdW": -5.89, "spread": "0.88 eV (13%)"}, "vibrations": "calculated", "desorption": {"log10_prefactor_per_second_at_400_C": 18.9, "log10_rate_constant_per_second": {"r²SCAN+rVV10": [-43.1, -29.3, -20.5], "rev-vdW-DF2": [-34.6, -22.7, -15.1], "optB88-vdW": [-36.6, -24.2, -16.4], "spread": [8.5, 6.6, 5.4]}}}, "fastest_reaction_by_r²SCAN+rVV10_at_400_C": {"equation": "MoCl₅ → MoCl₄* + Cl*", "doubts": ["Some of these results are doubtful; see the notes after them."], "sort": "scission of its Mo–Cl bond", "lengths_at_its_top_Å": {"Mo–Cl, parting": 3.46}, "bader_charge_of_the_gas's_atoms_at_its_end_e": -1.78, "top_eV": {"r²SCAN+rVV10": -5.63, "rev-vdW-DF2": -4.83, "optB88-vdW": -5.07, "spread": "0.80 eV (14%)"}, "reaction_energy_eV": {"r²SCAN+rVV10": -6.79, "rev-vdW-DF2": -5.97, "optB88-vdW": -6.19, "spread": "0.82 eV (12%)"}, "vibrations": "calculated", "log10_prefactor_per_second_at_400_C": 12.8, "notes_on_the_results": {"doubts": ["By r²SCAN+rVV10 at 400 °C its product mostly falls back, so its rate rests on the assumed further step, and would be higher if that is quicker."]}}}}, "inhibitor_on_the_clean_surfaces": {"TiN(100)": {"cell": "1.16 nm², 104 atoms before the gas, 3×3 k-points and 510 eV", "whole_molecule": {"held_by": "1 bond between its C and the face's Ti", "shortest_distances_Å": {"its C to the face's Ti": 2.3}, "bader_charge_of_the_bound_molecule_e": -0.02, "binding_energy_eV": {"r²SCAN+rVV10": -1.58, "rev-vdW-DF2": -1.41, "optB88-vdW": -1.52, "spread": "0.17 eV (11%)"}, "vibrations": "calculated", "desorption": {"log10_prefactor_per_second_at_400_C": 17.5, "log10_rate_constant_per_second": {"r²SCAN+rVV10": [3.6, 6.7, 8.6], "rev-vdW-DF2": [5.3, 8.0, 9.7], "optB88-vdW": [4.1, 7.1, 9.0], "spread": [1.7, 1.3, 1.1]}}}, "fastest_reaction_by_r²SCAN+rVV10_at_400_C": {"equation": "IMe → C₅H₇N₂* + H*, by C–H scission, on the face's metal atoms", "doubts": ["Some of these results are doubtful; see the notes after them."], "sort": "scission of one of its C–H bonds on the face's metal atoms", "lengths_at_its_top_Å": {"C–H, parting": 1.63}, "bader_charge_of_the_gas's_atoms_at_its_end_e": -1.05, "barrier_eV": {"r²SCAN+rVV10": 1.51, "rev-vdW-DF2": 1.49, "optB88-vdW": 1.5, "spread": "0.02 eV (1%)"}, "top_eV": {"r²SCAN+rVV10": -0.07, "rev-vdW-DF2": 0.08, "optB88-vdW": -0.03, "spread": "0.15 eV"}, "reaction_energy_eV": {"r²SCAN+rVV10": -1.42, "rev-vdW-DF2": -1.03, "optB88-vdW": -1.26, "spread": "0.39 eV (27%)"}, "vibrations": "calculated", "log10_prefactor_per_second_at_400_C": 12.7, "notes_on_the_results": {"doubts": ["By r²SCAN+rVV10 at 400 °C its H could return within a second, so its rate holds only if that H is carried off."]}}, "log10_rate_of_the_fastest_reaction_per_site_per_second": {"r²SCAN+rVV10": [-0.3, 1.2, 1.0], "rev-vdW-DF2": [-0.4, 0.0, 0.1], "optB88-vdW": [-0.2, 0.8, 0.8], "spread": [0.2, 1.2, 0.9]}, "other_reactions": [{"equation": "IMe → C₅H₈N₂*, with new covalent bonds", "r²SCAN+rVV10": {"top_eV": -0.72, "reaction_energy_eV": -1.38}, "notes_on_the_results": {"doubts": ["At 400 °C its product mostly falls back."]}}, {"equation": "IMe → C₅H₇N₂* + H*, by C–H scission, with the H going to the face's N", "r²SCAN+rVV10": {"top_eV": -0.58, "reaction_energy_eV": -0.83}, "notes_on_the_results": {"doubts": ["At 400 °C its product mostly falls back."]}}]}, "Al₂O₃": {"cell": "1.11 nm², 111 atoms before the gas, 1×1 k-points and 540 eV", "whole_molecule": {"held_by": "1 bond between its C and the face's Al", "shortest_distances_Å": {"its C to the face's Al": 2.09}, "bader_charge_of_the_bound_molecule_e": 0.04, "binding_energy_eV": {"r²SCAN+rVV10": -1.89, "rev-vdW-DF2": -1.8, "optB88-vdW": -1.99, "HSE06-D3(BJ)": -1.88, "ωB97M-V": -1.93, "spread": "0.19 eV (10%)"}, "vibrations": "calculated", "desorption": {"log10_prefactor_per_second_at_400_C": 17.8, "log10_rate_constant_per_second": {"r²SCAN+rVV10": [1.2, 4.9, 7.3], "rev-vdW-DF2": [2.2, 5.7, 7.9], "optB88-vdW": [0.3, 4.2, 6.7], "HSE06-D3(BJ)": [1.3, 5.0, 7.3], "ωB97M-V": [0.9, 4.7, 7.0], "spread": [1.9, 1.5, 1.2]}}}, "fastest_reaction_by_r²SCAN+rVV10_at_400_C": {"equation": "O–H* + IMe → O* and (IMe·H)*", "doubts": ["Some of these results are doubtful; see the notes after them."], "sort": "protonation of its carbene by the face's O–H", "bader_charge_of_the_gas's_atoms_at_its_end_e": 0.59, "reaction_energy_eV": {"r²SCAN+rVV10": -1.79, "rev-vdW-DF2": -1.72, "optB88-vdW": -1.97, "HSE06-D3(BJ)": -1.81, "ωB97M-V": -1.77, "spread": "0.25 eV (14%)"}, "vibrations": "calculated", "notes_on_the_results": {"doubts": ["No barrier was found on the path to its product. By r²SCAN+rVV10 at 400 °C its product mostly falls back, so its rate rests on the assumed further step, and would be higher if that is quicker."]}}, "log10_rate_of_the_fastest_reaction_per_site_per_second": {"r²SCAN+rVV10": [-1.3, -1.2, -2.9], "rev-vdW-DF2": [-1.0, -1.4, -3.4], "optB88-vdW": [-0.4, -0.4, -1.8], "HSE06-D3(BJ)": [-0.9, -1.0, -2.8], "ωB97M-V": [-1.8, -1.6, -3.0], "spread": [1.4, 1.2, 1.6]}}}, "inhibitor_layers": {"TiN(100)": {"form": "a layer of C₅H₇N₂ from IMe, held by C–Ti bonds (IMe → C₅H₇N₂* + ½ H₂)", "molecules_in_the_cell": 6, "molecules_per_nm2": 3.4, "height_Å": 5.4, "bonds_to_the_face": {"C–Ti": {"for_each_molecule": 2.0, "mean_Å": 2.24}}, "share_of_the_face_hidden_from_above": 0.92, "widest_opening_from_above_Å": 2.7, "widest_opening_with_one_missing_Å": 3.2, "energy_of_adding_the_first_eV": {"r²SCAN+rVV10": -1.47, "rev-vdW-DF2": -1.22, "optB88-vdW": -1.38, "spread": "0.25 eV (17%)"}, "loss_by_H₂": {"equation": "C₅H₇N₂* + H₂ → IMe + H*", "doubts": ["Some of these results are doubtful; see the notes after them."], "top_eV": {"r²SCAN+rVV10": 0.84, "rev-vdW-DF2": 0.85, "optB88-vdW": 0.9, "spread": "0.06 eV (7%)"}, "reaction_energy_with_the_by_product_in_the_gas_eV": {"r²SCAN+rVV10": 1.91, "rev-vdW-DF2": 1.74, "optB88-vdW": 1.98, "spread": "0.24 eV (13%)"}, "vibrations": "calculated", "log10_rate_per_molecule_per_second": {"r²SCAN+rVV10": [-8.8, -4.7, -2.3], "rev-vdW-DF2": [-7.1, -3.6, -2.1], "optB88-vdW": [-9.4, -5.1, -2.7], "spread": [2.3, 1.5, 0.6]}, "notes_on_the_results": {"doubts": ["A stretch of its way has no located saddle, and a higher one may lie there."]}}}, "Al₂O₃": {"form": "a layer of whole IMe molecules (IMe → IMe*)", "doubts": ["Some of these results are doubtful; see the notes after them."], "molecules_in_the_cell": 1, "molecules_per_nm2": 0.9, "height_Å": 3.9, "bonds_to_the_face": {"C–Al": {"for_each_molecule": 1.0, "mean_Å": 2.08}}, "share_of_the_face_hidden_from_above": 0.27, "widest_opening_from_above_Å": 7.6, "face's_protons_left_in_the_cell": {"O–H": 8}, "energy_of_adding_the_first_eV": {"r²SCAN+rVV10": -1.89, "rev-vdW-DF2": -1.8, "optB88-vdW": -1.99, "HSE06-D3(BJ)": -1.88, "ωB97M-V": -1.94, "spread": "0.19 eV (10%)"}, "notes_on_the_results": {"doubts": ["The layer that we call full hides 27% of the face, not counting the face's own groups, and has an opening 7.6 Å wide. One more molecule can be added, and only our criterion on its energy stops the layer there."]}}}, "precursor_on_a_full_layer": {"TiN(100)": {"cell": "1.78 nm², with 244 atoms in the slab and its layer, 2×2 k-points and a cutoff of 510 eV", "whole_molecule": {"held_by": "bonding of its Cl to the face's Ti and bonding of its Mo to an inhibitor's C", "shortest_distances_Å": {"its Mo to an inhibitor's C": 2.65, "its Cl to the face's Ti": 2.59}, "height_of_its_Mo_above_the_undisturbed_layer's_highest_heavy_atom_Å": 0.5, "bader_charge_of_the_bound_molecule_e": -1.65, "binding_energy_eV": {"r²SCAN+rVV10": -4.88, "rev-vdW-DF2": -3.77, "optB88-vdW": -4.16, "spread": "1.11 eV (23%)"}, "vibrations": "estimated", "desorption": {"log10_prefactor_per_second_at_400_C": 19.3, "log10_rate_constant_per_second": {"r²SCAN+rVV10": [-26.9, -16.6, -10.1], "rev-vdW-DF2": [-16.2, -8.3, -3.3], "optB88-vdW": [-20.0, -11.2, -5.7], "spread": [10.7, 8.3, 6.8]}}}, "reactions": "No further reaction was searched, since in the learned potential the precursor reacts freely with the face itself. The products of scission of its Mo–Cl bond didn't keep their bonds as DFT relaxed them."}, "Al₂O₃": "It wasn't calculated, since this layer isn't shown to stay at any of these temperatures, by any of the methods."}, "precursor_on_a_layer_with_one_molecule_missing": {"TiN(100)": {"cell": "1.78 nm², with 230 atoms in the slab and its layer, 2×2 k-points and a cutoff of 510 eV", "whole_molecule": {"held_by": "bonding of its Cl to the face's Ti and bonding of its Mo to the face's N", "shortest_distances_Å": {"its Cl to the face's Ti": 2.42}, "height_of_its_Mo_above_the_undisturbed_layer's_highest_heavy_atom_Å": -2.3, "bader_charge_of_the_bound_molecule_e": -1.71, "binding_energy_eV": {"r²SCAN+rVV10": -5.93, "rev-vdW-DF2": -5.06, "optB88-vdW": -5.33, "spread": "0.87 eV (15%)"}, "vibrations": "estimated", "desorption": {"log10_prefactor_per_second_at_400_C": 19.3, "log10_rate_constant_per_second": {"r²SCAN+rVV10": [-37.1, -24.5, -16.5], "rev-vdW-DF2": [-28.6, -18.0, -11.2], "optB88-vdW": [-31.3, -20.0, -12.8], "spread": [8.5, 6.5, 5.3]}}}, "reactions": "No further reaction was searched, since in the learned potential the precursor reacts freely with the face itself. The products of scission of its Mo–Cl bond didn't keep their bonds as DFT relaxed them."}, "Al₂O₃": "It wasn't calculated, since this layer isn't shown to stay at any of these temperatures, by any of the methods."}, "comparison": {"about": "These are calculated steps on ideal slabs, and no forecast of whether or where a film grows, even where the methods agree. A rule that we built on such steps called 22 of 50 published cases of selective deposition rightly (44%), where always saying “no selectivity” gets 25. What follows comes from the same states as the rates above. The precursor's uptake is how often an empty site gains it for at least a second. Where the bound molecule stays that long, every collision is assumed to count, less any that a calculated saddle before that state turns back. Otherwise it's the collisions times the chance of its likeliest reaction that leaves its central atom there. It has a range where a product can fall back or carry that atom off, or where the whole molecule, if it ignored its neighbours, would fill most sites but leaves within a second, as the further step that uses that state up takes a second or no time. Where r²SCAN+rVV10 has a by-product leave within that second, its calculated exit is the further step, and gives no range. By our own criterion the inhibitor stays where a lone molecule takes the layer's form within 100 s at 100 Pa, and then can't return to the gas within a second. A form that loses an H to a metal, or an acidic one to a bare metallic nitride's N or a metal's adsorbed O (whose hop to the metal is assumed), stays instead unless it's over 0.2 eV uphill in free energy, with that H adsorbed or gone as H₂ at 0.1 Pa, and always where we lack the H's energy. The layer is then taken to be complete, unless heat removes one of its molecules, or takes one over the top of a scission on a metal (other than a β hydrogen's), within a second, which may only thin it, and the precursor then has no rate. Nor has it where a form that wouldn't last crosses such a top, or loses one of two fragments other than H, sooner than it returns to the gas. Otherwise, where no form stays the surface is taken to be clean, though a few molecules may still break there, and where only another form does, whose layer wasn't calculated, the precursor has no rate. A layer is full by our own cut-off on what a further molecule gains, and a missing molecule's site is as it was before the inhibitor came. Further bonds, cross-links and reactions of a molecule's leftover ligands are left out, and only a few sorts of loss were searched. A form that has given off a by-product is assumed not to return, though on a hydroxylated oxide it might, by taking a neighbouring OH's proton.", "the_inhibitor's_fate": {"TiN(100)": {"note": "These leave out its decomposition, which has no calculated rate.", "r²SCAN+rVV10": ["stays unless it decomposes", "stays unless it decomposes", "stays unless it decomposes"], "rev-vdW-DF2": ["stays unless it decomposes", "stays unless it decomposes", "stays unless it decomposes"], "optB88-vdW": ["stays unless it decomposes", "stays unless it decomposes", "stays unless it decomposes"]}, "Al₂O₃": {"r²SCAN+rVV10": ["doesn't stay", "doesn't stay", "doesn't stay"], "rev-vdW-DF2": ["doesn't stay", "doesn't stay", "doesn't stay"], "optB88-vdW": ["doesn't stay", "doesn't stay", "doesn't stay"], "HSE06-D3(BJ)": ["doesn't stay", "doesn't stay", "doesn't stay"], "ωB97M-V": ["doesn't stay", "doesn't stay", "doesn't stay"]}}, "log10_of_the_precursor's_uptake_on_TiN(100)_over_that_on_Al₂O₃": {"without the inhibitor": {"r²SCAN+rVV10": [0.0, 0.0, 0.0], "rev-vdW-DF2": [0.0, 0.0, 0.0], "optB88-vdW": [0.0, 0.0, 0.0], "spread": [0.0, 0.0, 0.0]}}, "at_400_C": {"the inhibitor": "By r²SCAN+rVV10, on TiN(100) the inhibitor stays unless it decomposes, and on Al₂O₃ it doesn't stay. On TiN(100) the layer's form lasts only if the H that it loses is carried off. On TiN(100) no rate is given for the layer's loss by heat.", "without the inhibitor": "By r²SCAN+rVV10, on TiN(100) the precursor binds by 6.6 eV and stays, and is assumed to be taken up at every collision, which is an upper limit, as any barrier on its way in is left out. On Al₂O₃ the precursor is taken up by reacting (O–H* + MoCl₅ → O–MoCl₄* + HCl), at about 10^4 s⁻¹. On Al₂O₃ part of that reaction's way has no calculated top, so the rate may be too high. Its calculated uptake is within tenfold on the two by all 3 methods. It's over 1 s⁻¹ on both by all 3 methods."}}}